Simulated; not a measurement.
{"formula": "CsNiBr3", "space_group": "P6_3/mmc", "property": "refractive index and optical absorption", "method": {"name": "r²SCAN+U+rVV10 by independent particles, moved to HSE06's gap, without excitons, local fields, phonons or spin–orbit coupling", "program": "dft", "known_error": "We have no test on magnets, and in our tests on 54 other crystals with direct gaps over 1.2 eV, it missed the refractive index measured below the gap by 3% on average."}, "notes": ["In a magnet one shift for all transitions is crude, and those within an ion's own shell, which colour many such crystals, are missing.", "The onsets share the error of HSE06's gap. In our tests on 44 magnetic insulators of 3d metals, HSE06 missed the measured gap, mostly an edge of absorption, by 0.7 eV on average, and was usually too wide.", "The remaining notes are on the crystal's structure and ground state.", "In our tests on five chlorides and bromides, the gap in r²SCAN with a U was up to 1.5 eV too narrow.", "r²SCAN+U+rVV10 can choose the wrong magnetic order, or give one to a crystal that really has none."], "caution": "Some of these results are doubtful; see the notes after them.", "structure": {"cell": {"a": 7.453, "c": 6.225}, "sites": [["Cs", "2c", "1/3", "2/3", 0.25], ["Ni", "2a", 0, 0, 0], ["Br", "6h", 0.842, 0.684, 0.25]], "relaxed_in": "r²SCAN+U+rVV10 (U = 2.4 eV on Ni)", "starting_structure": "a measured one from the Crystallography Open Database"}, "values": {"refractive_index_at_long_wavelengths": 1.89, "electronic_permittivity": 3.57, "refractive_index_at_589_nm": 1.94, "refractive_index_at_589_nm_by_polarisation": {"across c": 1.93, "along c": 1.96}, "birefringence_at_long_wavelengths": 0.028, "birefringence_at_589_nm": 0.032, "abbe_number": 24, "onset_of_direct_absorption_at_1_per_μm_eV": 3.79, "onset_above_band_gap_eV": 0.11, "onset_of_direct_absorption_at_10_per_μm_eV": 4.08, "direct_absorption_at_589_nm_per_μm": 0, "efficiency_of_an_ideal_solar_cell_0.5_μm_thick_by_direct_absorption_percent": 0.3}, "ground_state": {"method": "r²SCAN+U+rVV10", "program": "dft", "energy_above_hull_meV_per_atom": 0, "magnetic_order": "antiferromagnetic"}, "notes_on_the_results": {"notes": ["Every transition is moved up by 0.92 eV, which makes the least direct gap 3.69 eV, as in HSE06. That is also its band gap, to within 0.02 eV.", "The transition across r²SCAN+U+rVV10's least direct gap is forbidden or nearly so: its Kane energy 2|p|²/m is under 0.01 eV. The first transition at that point whose mean Kane energy is 1 eV or more lies 2.19 eV higher.", "The polarisations' onsets lie close together: their spread, from where one reaches 1 per μm to where all do, is 0.06 eV.", "Up to 11 eV, the mean ε₂, smoothed, has peaks of 2.2 at 4.2 eV, 2.6 at 6.0 eV, 5.7 at 8.6 eV and 5.2 at 9.6 eV.", "The order of its spins splits polarisations that the given structure makes alike, so the spread of the onsets is unsure, and the birefringence may owe something to that order."]}, "run_times": {"this_property": ["HSE06 single point with band energies (20 atoms, 18 k-points, bands at 8 k-points, spin-polarised): 45 s on 32 vCPUs (AMD EPYC).", "r²SCAN+U+rVV10 single point with independent-particle optics, 2 runs (20 atoms, 108 k-points, spin-polarised): 57 s (1 k-point for the optics, 64 empty bands) and 41 min (125 empty bands) on 16 vCPUs (AMD EPYC).", "Together these used 11 vCPU-hours."]}}